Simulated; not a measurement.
{"step": "Rh(CH2CHCH2)3* + O* → Rh(CH2CHCH2)2(CH2CHCH)* + OH*", "covered_by": "O*, 8 in the cell, or 5.1 a nm²", "face": "Rh(111)", "about": "Part of a network of reactions for the thermal atomic layer deposition of Rh on itself. The slab was cut from the crystal at rev-vdW-DF2's lattice (a = 3.811 Å), and is 6.6 Å thick, with its lowest 50% of atoms held. In rev-vdW-DF2's tests of this slab with Cl, CO and an adatom, a finer k-mesh than the energies' moved an energy of adsorption by up to 0.01 eV (0.6%), a wider cell (where the site was the same) by 0.04 eV (2.1%), and more held layers by 0.06 eV (3.0%), where the percentages are of those energies' mean size. The clean slab has no moment in rev-vdW-DF2, but r²SCAN+rVV10 has a magnetic state that is 3 meV an atom lower, which isn't used.", "method": "Plane-wave PAW DFT in our DFT code. rev-vdW-DF2 made the structures and vibrations, from starts that learned potentials proposed, and r²SCAN+rVV10, optB88-vdW and RPBE are single points on those structures. optB88-vdW is close kin to rev-vdW-DF2, so their agreement shows little. RPBE has no dispersion, so it binds large fragments too weakly, to the slab and to each other. A star marks what is adsorbed. Energies are electronic, with no zero-point energy unless they say so. PET-MAD ran with D3 dispersion. The slab is Rh100, with its lowest 50 atoms held, in a cell of 1.57 nm² by 27.5 Å, with a dipole correction. Its k-mesh is 2×2 shifted for structures and 3×3 for energies, which are extrapolated from a Gaussian smearing of 0.2 eV. Each energy had a search for lower electronic states. rev-vdW-DF2's also tested for a magnet, and the other methods have spin only where it found one. In a bond or a structure the slab's atoms are marked (s) and the layer's (l), and z is from the slab's highest atom under the layer alone. Atoms count as bonded within 1.22 times the sum of their covalent radii plus 0.1 Å, and hollows of different stacking aren't told apart. Wavenumbers are with the slab held still, so by the reduced mass the stretch of a bond to one of its atoms is too low, by up to about half where that atom is much the lighter. The layer is held still too, so the stretch of a heavy atom's bond to one of its light atoms can be several times too low. The layer's copies are spectators, and whatever the equation names is added to them. Every structure has that same count, which stay whole on the slab but are arranged anew, and its energy is taken against the layer alone, as its own search arranged it, which needn't be the lowest way. What is added can squeeze the spectators into the rest of a small cell, which can cost more than on a wide face at this coverage. Only a metal atom that is added, bare or in a complex, may bond to spectators, and not if one of its ligands is their like. Any other bond to one counts as another species, and so as another step. Whether such a layer would form, or last at a process's temperature, isn't tested here. Each reactant and product is at its lowest found, in a cell of its own with the whole layer. But Rh(CH2CHCH2)3* was sought by landing the free molecule, so a lower form may lie behind a barrier. A path may pass through such a form, and the values still count from the given one.", "the_layer_alone_in_rev-vdW-DF2": {"copies_by_their_bonds": {"O to 3 Rh": 8}}, "search": "The learned potential PET-MAD began 18 scans and 40 guesses with the bonds half made, tried tops in 64 further arrangements of the spectators, and refined the lowest. A further search put DFT's top on the clean face among the spectators. Another search began from a low pose of Rh(CH2CHCH2)3* that DFT had relaxed. DFT tried only the lowest few paths, and a lower one may exist. Moves between sites, of the spectators too, are taken to be faster than the step.", "known_errors": ["Against 15 barriers of small molecules on Ru, Rh, Ir and NiAl, derived from measurements (three are those of functionals that match molecular beams, one of them RPBE), the mean absolute error was 0.41 eV (46% of the mean size) in rev-vdW-DF2, 0.50 (55%) in r²SCAN+rVV10, 0.35 (39%) in optB88-vdW and 0.16 (18%) in RPBE. On average rev-vdW-DF2 put the 7 from the gas 0.56 eV (77%) too low, the 5 splittings on the surface 0.29 eV (31%) too low and the 3 recombinations 0.28 eV (22%) too high. In rev-vdW-DF2, 29 differences between them of over 0.2 eV (0.87 on average) were 58% off, and 86% had the right sign. So rev-vdW-DF2 missed our pass mark (0.2 eV and 25%, with differences under 50% off and 85% right in sign). RPBE met it. Trends between faces are barely tested. No measured case had a halogen, a precursor or a large ligand, or was on Mo or a silicide.", "In all 26 whole reactions that were checked against tabulated enthalpies (of metal halides, carbonyls and RuO₄), all four methods put the way from the gaseous precursor to the film too far uphill, by a mean 1.6 to 1.9 eV a molecule (47% to 57% of the mean size). Their spread doesn't show this error, and how it's shared among the steps is unknown.", "That check is of clean faces. Among spectators only two values were checked, water's binding among O on Ru and CO's barrier to burning among O on Rh (with 0.44 of a layer, against the measured 0.5), and the mean absolute error was 0.18 eV (20% of the mean size) in rev-vdW-DF2, 0.33 (37%) in r²SCAN+rVV10, 0.18 (21%) in optB88-vdW and 0.27 (30%) in RPBE. These are too few for a pass.", "A lower arrangement may exist. A fragment that is no step's reactant has seldom had such a start.", "Of 161 random states and tops on covered faces, a search twice as long from another seed found one lower by over 0.1 eV for 29 (18%), by 1.12 eV at most, and only a higher one for 25. It found one for 1 of the 2 that had none.", "In 14 random cases with no spin in the narrower cells, VASP's r²SCAN+rVV10 gave the saddles' heights over their two ends within 0.008 eV of this program's on average (1.0% of their mean size), and 0.04 eV at worst."], "outcome": "The top is a saddle that was converged on DFT's forces, with a negative curvature along its mode. DFT relaxations from its two sides gave the structures before and after it. Those could stop at 0.05 eV/Å, so either may be a shelf and no true minimum.", "top_above_the_reactants_eV": {"covered": {"rev-vdW-DF2": 1.24, "r²SCAN+rVV10": 1.5, "optB88-vdW": 1.15, "RPBE": 0.09, "range": "1.41 eV, 142% of their mean size (0.35 eV without RPBE)"}, "clean": {"rev-vdW-DF2": 1.11, "r²SCAN+rVV10": 1.18, "optB88-vdW": 1.14, "RPBE": 1.12}}, "rise_of_the_top_from_the_clean_face_eV": {"rev-vdW-DF2": 1.67, "r²SCAN+rVV10": 1.8, "optB88-vdW": 1.52, "RPBE": 0.79, "range": "1.01 eV, 70% of their mean size (0.28 eV without RPBE)", "signs": "agree"}, "rates": {"about": "By transition-state theory, at kT/h over the highest in free energy of the top and the two sides, with no tunnelling, diffusion or count of equivalent paths. Where two fragments meet, a constant is per site, and is to be multiplied by both coverages. The adsorbate's atoms vibrate harmonically on a rigid slab, with imaginary modes and those under 50 cm⁻¹ raised to that, which understates the entropy of what is loosely bound. They leave out the layer's own vibrations and the entropy of its arrangements. The products apart have no energy here, so no rise to them is counted.", "°C": [200, 300, 400], "forward": {"rev-vdW-DF2_zero_point_change_to_the_top_eV": -0.04, "rev-vdW-DF2_prefactor_over_the_top_at_300_°C_per_s": "4.0e+14", "log10_rate_constant_per_s": {"rev-vdW-DF2": [1.7, 4.0, 5.6], "r²SCAN+rVV10": [-1.1, 1.7, 3.7], "optB88-vdW": [2.6, 4.8, 6.3], "RPBE": [13.0, 13.1, 13.1], "range": [14.1, 11.4, 9.4], "range_without_RPBE": [3.7, 3.1, 2.6]}}}, "in_rev-vdW-DF2": {"apart": {"Rh(CH2CHCH2)3*": "Rh to 3 Rh; C to 1 Rh (×3); C to 2 Rh; H to 1 Rh", "O*": "O to 3 Rh"}, "along_the_path": {"before": {"eV_against_the_top_on_the_structures_mesh": -0.67, "parting_C2–H4_Å": 1.13, "forming_H4–O26_Å": 2.4, "bonded": "C to 1 Rh (×3); O to 3 Rh"}, "top": {"eV_against_the_top_on_the_structures_mesh": 0.0, "parting_C2–H4_Å": 1.41, "forming_H4–O26_Å": 1.26, "bonded": "C to 1 Rh (×3); O to 2 Rh"}, "after": {"eV_against_the_top_on_the_structures_mesh": -0.27, "parting_C2–H4_Å": 2.14, "forming_H4–O26_Å": 1.01, "bonded": "C to 1 Rh (×3); O to 2 Rh"}}, "at_the_top": {"bonds_to_the_slab_Å": {"C2–Rh(s)": [2.19], "C5–Rh(s)": [2.47], "C7–Rh(s)": [2.16], "O26–Rh(s)": [2.0, 2.04]}, "own_bonds_Å": {"Rh1–C2": 2.26, "C2–C5": 1.44, "C5–C7": 1.43, "Rh1–C10": 2.11, "Rh1–C13": 2.14, "C10–C13": 1.43, "Rh1–C15": 2.23, "C13–C15": 1.4, "Rh1–C18": 2.18, "Rh1–C21": 2.14, "C18–C21": 1.41, "Rh1–C23": 2.16, "C21–C23": 1.42}, "bader_charge_e": -0.15, "bader_charges_e": {"Rh1": 0.55, "C2": -0.39, "C5": -0.07, "C7": -0.11, "C10": -0.06, "C13": -0.05, "C15": -0.08, "C18": -0.14, "C21": -0.04, "C23": -0.1, "O26": -0.87}, "work_function_eV": {"the_layer_alone": 6.08, "with_it": 4.38}, "wavenumbers_cm-1": "1363i 32 35 54 72 93 106 112 129 146 160 208 232 305 329 337 343 348 362 384 387 411 431 484 495 509 556 575 725 737 744 752 780 859 901 912 915 921 921 931 941 961 965 976 994 1013 1017 1051 1122 1172 1183 1192 1195 1215 1224 1281 1372 1379 1382 1435 1449 1457 1481 1491 2972 2994 2999 3011 3020 3021 3043 3066 3075 3079 3101 3115 3117 3128", "to_the_nearest_spectators_Å": ["H19–O(l) 2.22", "H14–O(l) 2.32", "H3–O(l) 2.34"], "structure_Å": "Rh1 0.00 0.00 4.11; C2 0.97 0.60 2.16; H3 0.94 1.69 2.29; H4 -0.23 -0.13 1.98; C5 2.30 0.06 2.15; H6 2.42 -1.02 2.26; C7 3.51 0.83 2.20; H8 3.43 1.89 2.46; H9 4.42 0.33 2.55; C10 -0.96 -1.87 4.27; H11 -1.74 -2.00 3.52; H12 -1.25 -2.03 5.31; C13 0.41 -2.09 3.89; H14 0.67 -2.40 2.87; C15 1.36 -1.62 4.80; H16 1.17 -1.65 5.87; H17 2.41 -1.54 4.50; C18 -0.86 2.00 4.25; H19 -1.42 2.37 3.40; H20 0.05 2.56 4.52; C21 -1.45 1.15 5.20; H22 -2.48 0.81 5.07; C23 -0.59 0.49 6.13; H24 0.29 1.01 6.52; H25 -1.00 -0.28 6.78; O26 -1.26 -0.71 1.54; Rh(s) 0.80 0.59 -0.02; Rh(s) 3.45 0.64 0.05; Rh(s) -2.00 0.53 0.10; Rh(s) -0.64 -1.70 -0.08; O(l) -1.95 2.14 1.26; O(l) 2.04 -3.30 1.23; O(l) 0.82 3.79 1.26"}}, "notes": ["Some of the clean face's values are from a cell of another width.", "The two faces' tops are bound in unlike ways, so their difference includes a change of path."], "doubts": ["Some of these results are doubtful; see the notes after them."], "notes_on_the_results": {"doubts": ["On PET-MAD 8 of 64 starts of Rh(CH2CHCH2)3* on the clean face broke up, so it may split as it lands. Its state is only the lowest that stayed whole."]}, "run_times": ["a search for a fragment's layers with the learned potential PET-MAD (133 atoms): 1,316 s on 16 vCPUs (AMD EPYC).", "anneals by molecular dynamics, and relaxations with a learned potential, and not DFT (108 atoms): 112 s on one shared H100.", "relaxations with a learned potential, and not DFT (108 atoms): 1 s on one shared H100.", "rev-vdW-DF2 relaxation of a slab in our DFT code, 4 runs (108 atoms): 73 to 109 s each on 16 vCPUs (AMD EPYC).", "rev-vdW-DF2 single point on a slab in our DFT code, with a search for lower electronic states, 4 runs (108 to 134 atoms): 65 to 4,405 s each on 16 vCPUs (AMD EPYC, Intel Xeon).", "a search for a fragment's poses with the learned potential PET-MAD (125 atoms): 641 s on 16 vCPUs (AMD EPYC).", "a search for a step's saddles with the learned potential PET-MAD, 4 runs (126 to 134 atoms): 607 to 3,586 s each on 16 vCPUs (AMD EPYC).", "a search for a fragment's poses among spectators with the learned potential PET-MAD (133 atoms): 521 s on 16 vCPUs (Intel Xeon).", "rev-vdW-DF2 search for a saddle and its ends in our DFT code, with the learned potential PET-MAD choosing the steps, 2 runs (134 atoms): 2,198 to 10,054 s each on 16 vCPUs (AMD EPYC, Intel Xeon).", "r²SCAN+rVV10 single point on a slab in our DFT code, with a search for lower electronic states, 2 runs (108 to 134 atoms): 341 to 976 s each on 16 vCPUs (AMD EPYC, Intel Xeon).", "optB88-vdW single point on a slab in our DFT code, with a search for lower electronic states, 2 runs (108 to 134 atoms): 108 to 325 s each on 16 vCPUs (AMD EPYC, Intel Xeon).", "RPBE single point on a slab in our DFT code, with a search for lower electronic states, 2 runs (108 to 134 atoms): 83 to 147 s each on 16 vCPUs (AMD EPYC).", "rev-vdW-DF2 force constants of an adsorbate by finite differences in our DFT code, 5 runs (134 atoms): 1,349 to 2,099 s each on 16 vCPUs (AMD EPYC, Intel Xeon)."]}